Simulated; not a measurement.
{"formula": "In2Te", "space_group": "Cmcm", "property": "surface energy and work function", "of": {"face": "(0 2 1)", "termination": "Te, with In at 0.60 Å beneath it as cut"}, "method": {"name": "r²SCAN+rVV10 on a slab", "program": "dft", "known_error": "In our r²SCAN tests, work functions were 0.2 eV too low on average and up to 0.7 (37 faces of 16 crystals), and five elements' mean surface energies within 21% of measurement; compounds' are untested."}, "notes": ["The surface stress is rough: in our test on one face of a metal, it went from 0.8 to 1.9 N/m with the mesh and the thickness.", "The cut breaks 15.2 In–Te (3.05 to 3.15 Å) and 2.5 In–In (3.16 Å) bonds per nm², for the two new faces together.", "The slab is bare and stoichiometric. A learned potential (PET-OMat) chose its cut and starting positions, from which r²SCAN+rVV10 relaxed it, with its middle held. A reconstruction may have been missed, and no other thickness was tried.", "The values leave out spin–orbit coupling."], "caution": "Some of these results are doubtful; see the notes after them.", "structure": {"cell": {"a": 4.346, "b": 13.097, "c": 6.294}, "sites": [["In", "4c", 0, 0.0102, 0.25], ["In", "4c", 0, 0.3408, 0.25], ["Te", "4c", 0, 0.674, 0.25]], "relaxed_in": "r²SCAN+rVV10", "starting_structure": "a calculated one from the Alexandria database", "slab": {"atoms": 18, "thickness_A": 13.6, "surface_cell": {"a": 4.35, "b": 9.34, "gamma": 103.5}}}, "values": {"surface_energy_J_per_m2": 0.42, "work_function_eV": 4.47, "tensile_surface_stress_averaged_over_directions_N_per_m": 0.0, "outer_atoms_move_out_from_slab_middle_A": {"Te": 0.39}}, "ground_state": {"method": "r²SCAN+rVV10", "program": "dft", "energy_above_hull_meV_per_atom": 41, "magnetic_order": "none"}, "notes_on_the_results": {"notes": ["Relaxing forms new In–Te bonds of 3.31 Å in place of severed ones.", "It moves In atoms by up to 1.4 Å, so the values are of a face that has rearranged, and may no longer end as it was cut.", "Another cut of this face gives 0.44 J/m².", "The remaining notes are on the crystal's structure and ground state.", "Another structure of this formula, one from Alexandria in space group P-3m1, lies 17 meV per atom below the crystal."]}, "run_times": {"this_property": ["The learned potential PET-OMat, first guess at the structure, which DFT may not use (6 atoms): 8 s on 4 vCPUs (AMD EPYC).", "The learned potential PET-OMat, screening and relaxations of candidate slabs, 3 runs (at most 112 atoms): from 36 s (1 face) to 2.1 min (14 faces) on 16 vCPUs (Intel Xeon), summing to 3.4 min.", "r²SCAN+rVV10 relaxation in a fixed cell, 4 runs (cell with vacuum): from 20 s to 77 s (both of those: 18 atoms, 36 k-points, 7 steps) on 16 vCPUs, summing to 2.6 min.", "r²SCAN+rVV10 single point, 7 runs: from 8 s (6 atoms, 1,144 k-points) to 62 s (18 atoms, 78 k-points, cell with vacuum) on 16 vCPUs, summing to 3.6 min.", "Together these used 2.6 vCPU-hours.", "These runs were for 4 cuts of its faces together."]}}